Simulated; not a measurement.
{"formula": "BaGe2Te4", "space_group": "I4/m", "property": "relaxed structure and formation energy", "method": {"name": "r²SCAN+rVV10", "program": "dft"}, "notes": ["A learned potential took the relaxation's first steps, and DFT finished it. No distortion of lower symmetry was looked for, except any that an order of spins or orbitals brings, so the crystal may be unstable against one.", "The values with spin–orbit coupling rest on a further run, with no atom moved. All the others leave it out.", "The hull is built from a list of measured and predicted phases of these elements, in the same method. Most of those were relaxed by a learned potential and then loosely by DFT, which in a few left the potential's cell as it was.", "The states at the Fermi level are averaged over about 0.1 eV.", "The formation energy is relative to bcc Ba, diamond Ge and trigonal Te.", "Our list of phases has no other structure of this formula, so none was compared."], "values": {"formation_energy_eV_per_atom": -0.557, "energy_above_hull_meV_per_atom": 123, "cohesive_energy_eV_per_atom": 3.47, "band_gap_eV": 0.0, "states_at_fermi_level_per_eV_per_atom": 0.26, "unenhanced_sommerfeld_coefficient_mJ_per_K2_per_mol_of_atoms": 0.6, "density_g_per_cm3": 5.45, "volume_Å3_per_atom": 34.54, "magnetic_order": "none", "formation_energy_with_spin_orbit_eV_per_atom": -0.552, "band_gap_with_spin_orbit_eV": 0.0, "states_at_fermi_level_with_spin_orbit_per_eV_per_atom": 0.25, "dimensions_of_bonding": 3, "is_polar": false, "nearest_neighbours_Å": {"Ge–Te": 2.72, "Ba–Te": 3.54}, "neighbours": {"Ba": "12 Te (4 at 3.54 and 8 at 4.31 Å) [distorted BaTe₁₂ cuboctahedron]", "Ge": "4 Te at 2.72 Å [GeTe₄ tetrahedron]", "Te": "2 Ge at 2.72 Å (74° apart) and 3 Ba (1 at 3.54 and 2 at 4.31 Å)"}, "shortest_distances_of_other_pairs_Å": {"Ge–Ge": 3.28}, "lowest_mixture_of_other_formulas": [{"formula": "Ba2Ge2Te5", "space_group": "Pna2_1", "share_of_atoms": 0.643, "formation_energy_eV_per_atom": -1.027, "structure_is_from": "the Materials Project"}, {"formula": "GeTe", "space_group": "R-3m", "share_of_atoms": 0.286, "formation_energy_eV_per_atom": -0.069, "structure_is_from": "Alexandria"}, {"formula": "Te", "share_of_atoms": 0.071}], "energy_above_that_mixture_meV_per_atom": 123}, "structure": {"cell": {"a": 8.59, "c": 6.553}, "sites": [["Ba", "2a", 0, 0, 0], ["Ge", "4d", 0, 0.5, 0.25], ["Te", "8h", 0.2072, 0.3559, 0]], "relaxed_in": "r²SCAN+rVV10", "before_relaxation": {"source": "a calculated one from the Alexandria database", "space_group": "I4/m", "cell": {"a": 8.722, "c": 6.652}, "sites": [["Ba", "2a", 0, 0, 0], ["Ge", "4d", 0, 0.5, 0.25], ["Te", "8h", 0.2043, 0.3534, 0]]}}, "notes_on_the_results": {"notes": ["Through its 12 Te, Ba shares faces with 2 Ba, edges with 8 Ba and 8 Ge, and corners with 8 Ge. Through its 4 Te, Ge shares edges with 4 Ba and 2 Ge, and corners with 4 Ba.", "No moments survive from a start with parallel spins.", "Its electrons could fill whole bands, but these overlap the next by at least 1.33 eV."], "on_the_method": {"known_error": "On compounds with a large volume per atom in our tests, it missed measured formation enthalpies by 0.06 eV per atom and volumes by 1.7% on average. Its competing phases and elements may have used any of our builds. Put on one zero, their energies agreed within 0.13 meV per atom in nine of ten, but about one magnetic run in fifty ended in another state."}}, "run_times": {"relaxation_and_ground_state": ["The learned potential PET-MAD, first guess at the structure, which DFT may not use (7 atoms): 16 s on 4 vCPUs (AMD EPYC).", "r²SCAN+rVV10 single point, 4 runs (7 atoms): from 18 s (160 k-points, light settings) to 31 s (160 k-points, spin-polarised, light settings) on 4 vCPUs (Intel Xeon), summing to 1.8 min.", "r²SCAN+rVV10 relaxation (7 atoms, 192 k-points, 6 steps): 9 s on 16 vCPUs (AMD EPYC).", "r²SCAN+rVV10 single point with band energies (7 atoms, 192 k-points, bands at 125 k-points): 10 s on 16 vCPUs (AMD EPYC).", "r²SCAN+rVV10 single point with density of states (7 atoms, 5×5×5 k-mesh, 10×10×10 k-mesh for the density of states): 13 s on 16 vCPUs (AMD EPYC).", "r²SCAN+rVV10+SOC single point with density of states (7 atoms, 5×5×5 k-mesh, 10×10×10 k-mesh for the density of states): 28 s on 16 vCPUs (AMD EPYC).", "Together these used 24 vCPU-minutes."]}}